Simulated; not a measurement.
{"formula": "Ca2SiO4", "space_group": "P2_1/m", "property": "lattice thermal conductivity", "of": {"temperature_K": 300}, "method": {"name": "harmonic phonons by finite displacements in r²SCAN", "program": "Our DFT code for the forces and phonopy 4.13 for the interpolation, with our own scripts for the force constants and sums", "known_error": "In our tests of r²SCAN, 11 of 136 crystals with a measured structure had an imaginary mode, and in 7 crystals whose lowest mode was at 20i to 73i cm⁻¹, VASP's lay within 9 cm⁻¹ of it."}, "notes": ["Wavevectors q are in the reciprocal axes of the conventional cell.", "The remaining notes are on the crystal's structure and ground state.", "The gap in r²SCAN is typically 20 to 30% too narrow, by our tests."], "caution": "Some of these results are doubtful; see the notes after them.", "structure": {"cell": {"a": 5.363, "b": 5.573, "c": 6.421, "beta": 108.7}, "sites": [["Ca", "2e", 0.1833, 0.25, 0.0307], ["Ca", "2e", 0.2875, 0.25, 0.5707], ["Si", "2e", 0.7453, 0.25, 0.1982], ["O", "2e", 0.5482, 0.25, 0.3452], ["O", "2e", 0.5787, 0.25, 0.9368], ["O", "4f", 0.0513, 0.5217, 0.7463]], "relaxed_in": "r²SCAN", "starting_structure": "a calculated one from the Open Quantum Materials Database"}, "values": {"conductivity_W_per_m_K": null}, "ground_state": {"method": "r²SCAN", "program": "our DFT code", "energy_above_hull_meV_per_atom": 77, "magnetic_order": "none"}, "notes_on_the_results": {"notes": ["No conductivity was calculated, since the Boltzmann equation needs every phonon to be real.", "There are imaginary modes at 3 of the 8 wavevectors that were calculated. The lowest calculated mode is 58i cm⁻¹ at q = (1/2, 0, 0). It has 61% of its kinetic energy on Ca and 38% on O, and moves the atoms mostly along b. O moves furthest. So the crystal would distort at 0 K, unless zero-point motion prevents it. Heat can make such a structure stable, which harmonic phonons can't show.", "The remaining notes are on the crystal's structure and ground state.", "The crystal lies 77 meV per atom above another structure of this formula, a measured one (COD 9014595) in space group Pnma."]}, "run_times": {"this_property": ["Our DFT code, r²SCAN single point, 110 runs: from 7 s (14 atoms, 48 k-points) to 33 s (28 atoms, 24 k-points) on 4 vCPUs, summing to 34 min.", "Our DFT code, r²SCAN DFPT permittivity and Born charges with their ground state (14 atoms, 48 k-points, further k-points of its own for the field's response): 19 s on 16 vCPUs (Intel Xeon).", "phonopy, phonon spectrum and thermal properties from given force constants (14 atoms): 10 s on 4 vCPUs (Intel Xeon).", "phonopy, phonon density of states from given force constants (14 atoms): 4 s on 4 vCPUs (Intel Xeon).", "Together these used 2.4 vCPU-hours."]}}